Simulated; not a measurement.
{"formula": "La3S4", "space_group": "I-43d", "property": "the elastic constants, and the bulk, shear and Young's moduli", "method": {"name": "small strains, starting from the crystal as relaxed in r²SCAN", "program": "our DFT code", "run_in": "r²SCAN", "as_run": ["Our DFT code strained the relaxed crystal, in r²SCAN."], "in_general": "The cell is strained slightly along each independent direction, its atoms are relaxed, and the elastic constants are read from the stresses, in the ground state's own method and magnetic order. The moduli are Hill's means for a dense polycrystal at 0 K. They say how a perfect crystal gives at first, and nothing of when it yields or breaks. Our DFT code, VASP or ABINIT gives the forces and stresses, and our own scripts fit the constants to them. Outside our DFT code they also relax the atoms, and they correct VASP's stress for its cutoff."}, "notes": ["Our DFT code strained the relaxed crystal, in r²SCAN."], "caution": "Some of these results are doubtful; see the notes after them.", "structure": {"cell": {"a": 8.758}, "sites": [["La", "12a", 0.375, 0, 0.25], ["S", "16c", 0.0746, 0.0746, 0.0746]], "relaxed_in": "r²SCAN", "starting_structure": "a measured one from the Crystallography Open Database"}, "values": {"bulk_modulus_in_GPa": 79, "shear_modulus_in_GPa": 26, "Young's_modulus_in_GPa": 71}, "notes_on_the_results": {"notes": ["Elastic constants in GPa (atoms relaxed under strains of about 2%): C₁₁ = 110, C₁₂ = 62.8, C₄₄ = 28.5.", "A polycrystal, by Hill's mean: bulk modulus 78.6 GPa, shear modulus 26.4 GPa, Young's modulus 71.3 GPa, Poisson's ratio 0.35.", "A strain moves atoms by up to 0.08 Å, so a constant may depend on the strain's size."]}, "run_times": {"this_calculation": ["Our DFT code, r²SCAN relaxation in a fixed cell for the elastic constants, 3 runs (14 atoms, 9×9×9 k-mesh): from 13 s (2 steps) to 4.8 min (7 steps) on 16 vCPUs, summing to 7.5 min.", "Our DFT code, r²SCAN single point for the elastic constants (14 atoms, 9×9×9 k-mesh): 7 s on 16 vCPUs (AMD EPYC).", "Together these used 2.0 vCPU-hours."]}}